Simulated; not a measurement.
{"formula": "FeCl3", "space_group": "R-3", "property": "orbital make-up of the electronic states", "method": {"name": "r²SCAN+U+rVV10 (U = 2.5 eV on Fe), with Löwdin's projections of the states", "program": "our DFT code", "known_error": "In our tests on eleven compounds of Cr to Ni, VASP's U, which acts on other orbitals than our DFT code's, gave the d states 1 to 9 points more of the valence edge, in one made the lowest empty state another band's, and moved the d states' centre up by up to 0.4 eV and the anion's p down by up to 0.6 in the five where those were compared, while another choice of orbitals often changes a share by 10 to 60% of itself."}, "notes": ["Our DFT code projects the states on free atoms' orbitals, made orthogonal by Löwdin's method, and our own script averages over energy, so counts and shares are approximate.", "A shell's centre is the mean energy of the middle 80% of its filled states, over all its element's atoms, and its marks are the means around their 10% and 90% points. Its count includes its share of the bonds, so a formally empty shell has one too.", "Energies are from the valence-band top, and states are counted down to −12 eV, or −17 for Cl 3p. A shell may have gaps between its marks, so its centre is a mean and needn't be a level. Weight in a distant band can pull a mark far out, and the centre too.", "The U lowers the filled states of the shell that it acts on and raises the empty ones, so these figures depend on its size.", "The shares of the highest filled and the lowest empty state are means over any states that are degenerate with them. Those within 0.3 eV can differ, since a flatter band nearby can outweigh that state.", "The rest of the states lies in shells that aren't named, such as most elements' outer s, or in no orbital, as between the atoms. Most metals' empty p shells aren't projected on, so their neighbours' counts and shares take in part of that weight.", "The remaining notes are on the crystal's structure and ground state.", "In our tests on five chlorides and bromides, the gap in r²SCAN with a U was up to 1.5 eV too narrow.", "r²SCAN+U+rVV10 can choose the wrong magnetic order, or give one to a crystal that really has none."], "structure": {"cell": {"a": 6.071, "c": 17.353}, "sites": [["Fe", "6c", 0, 0, 0.1665], ["Cl", "18f", 0.0006, 0.3556, 0.4212]], "relaxed_in": "r²SCAN+U+rVV10 (U = 2.5 eV on Fe)", "starting_structure": "a measured one from the Crystallography Open Database"}, "values": {"filled_shells": {"Fe 3d": {"electrons_per_atom": 5.8, "centre_eV": -5.72, "lower_mark_eV": -6.5, "upper_mark_eV": -1.8}, "Cl 3p": {"electrons_per_atom": 5.5, "centre_eV": -1.74, "lower_mark_eV": -3.7, "upper_mark_eV": -0.3}}, "shares_within_0.3_eV_of_the_valence_band_top_percent": {"Cl 3p": 93, "Fe 3d": 7, "the rest": 1}, "shares_within_0.3_eV_of_the_conduction_band_bottom_percent": {"Fe 3d": 88, "Cl 3p": 10, "the rest": 2}, "shares_of_the_highest_filled_state_percent": {"Cl 3p": 91, "Fe 3d": 8, "the rest": 1}, "shares_of_the_lowest_empty_state_percent": {"Fe 3d": 91, "Cl 3p": 7, "the rest": 2}}, "ground_state": {"method": "r²SCAN+U+rVV10", "program": "our DFT code", "energy_above_hull_meV_per_atom": 0, "magnetic_order": "antiferromagnetic"}, "run_times": {"this_property": ["Our DFT code, r²SCAN+U+rVV10 single point with density of states (16 atoms, 5×5×5 k-mesh, 11×11×11 k-mesh for the density of states, spin-polarised): 56 s on 16 vCPUs (AMD EPYC)."]}}